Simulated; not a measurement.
{"formula": "Rb2K2ZnAs2", "space_group": "R-3m", "property": "Bader charges", "method": {"name": "r²SCAN+rVV10, with Bader's analysis of the density", "program": "our DFT code", "known_error": "In our tests on over 100 crystals, our DFT code's and VASP's mean charges of an element differed by 0.01 e in the median, and by about 0.3 e at most, in perchlorates, where our DFT code's match a calculation with all the electrons."}, "notes": ["A Bader charge is not an oxidation state: in a salt it's usually smaller, and in an alloy it also counts how the atoms share the space.", "Our own script averages the atoms' charges, and gives any maximum of the density on a bond between two like atoms of a non-metal or metalloid to those atoms."], "caution": "The crystal's structure or ground state is in some doubt; see the notes after the results.", "values": {"mean_charges_e": {"Rb": 0.72, "K": 0.76, "Zn": 0.04, "As": -1.5}, "mean_basin_volumes_Å3": {"Rb": 33.0, "K": 26.4, "Zn": 27.0, "As": 55.0}}, "structure": {"cell": {"a": 5.863, "c": 26.546}, "sites": [["Rb", "6c", 0, 0, 0.381], ["K", "6c", 0, 0, 0.2087], ["Zn", "3a", 0, 0, 0], ["As", "6c", 0, 0, 0.086]], "relaxed_in": "r²SCAN+rVV10", "starting_structure": "a calculated one, made by putting other elements into a structure from the Materials Project or the Crystallography Open Database and relaxing it with the learned potential PET-OMat"}, "ground_state": {"method": "r²SCAN+rVV10", "program": "our DFT code", "energy_above_hull_meV_per_atom": 6, "magnetic_order": "none"}, "notes_on_the_results": {"notes": ["The basins leave out 3% of the cell, where the density is under 0.001 electrons per bohr³.", "The remaining notes are on the crystal's structure and ground state.", "At its size, the gap in r²SCAN+rVV10 is typically 20 to 40% too narrow, by our tests, and can be under half the real one."]}, "run_times": {"this_property": ["Our DFT code, r²SCAN+rVV10 single point with Bader charges (7 atoms, 196 k-points): 37 s on 4 vCPUs (Intel Xeon)."]}}